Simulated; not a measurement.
{"molecule": "Co(PF3)2", "what": "The cross section and rate for the ionisation of bis(trifluorophosphine)cobalt by electrons, with its polarisability, in the gas", "formula": "CoF6P2", "ligands": {"PF3": "trifluorophosphine"}, "about": "Each species is calculated as one molecule in vacuum, in its lowest form found. Molecules are chosen to fill series, and some have never been made.", "series": ["The ions of M(PF3)2, in the gas", "The ions of CoL2 (L neutral), in the gas", "The ions of Co(PF3)ₙ, in the gas"], "method": {"structure": "The lowest form found of the neutral, a doublet, from starts that the learned potential OrbMol-v2 proposed. It was relaxed in ωB97X-D3(BJ), in PySCF.", "cross_section": "The binary-encounter-Bethe (BEB) model of Kim and Rudd (Phys. Rev. A 50, 3954), a formula with no fitted constant, on the binding and kinetic energies of Hartree–Fock orbitals from PySCF 2.15.1. Those are in def2-TZVP. The level with the largest share (93%) of the orbital that ωB97X-D3(BJ)'s ion lacks is moved to ωB97M-V's vertical ionisation energy, as is any that lies above that, and the others keep Hartree–Fock's energies, which are often too deep. The rates depend strongly on those levels, so they're rougher than the peak. It's the total over all the ions that a collision gives, but leaves out excitation followed by autoionisation. Orbitals of like energies are listed together. Atoms beyond Ne have that basis uncontracted, and SBKJC core potentials, after Huo and Kim (Chem. Phys. Lett. 319, 576). Ionisation from those cores is left out.", "on_G₀W₀'s_levels": "The same sum, on ωB97X-D3(BJ)'s orbitals in that basis, with their binding energies from PySCF's G₀W₀ (density-fitted, by analytic continuation), and with no level moved. Each estimates a band of the photoelectron spectrum, without spin–orbit coupling, though beyond about 20 eV a real band often breaks up into satellites. Levels that DFT puts deeper than 40 eV only keep DFT's energies, and are marked so. A level's make-up is Löwdin's, in the free atoms' orbitals. Each spin has levels of its own, which only roughly stand for the ion's multiplets.", "dipole_and_polarisability": "ωB97M-V without its VV10 term, in PySCF, with all electrons in x2c-TZVPPall and diffuse functions. The polarisability is the electronic part alone, from the dipole in small static fields."}, "checks_against_measurements": ["On 1 measured peak cross section of a transition metal's compound, BEB on Hartree–Fock's levels is off by 0.30 Å² (2.0%), but that is too few to judge. BEB on G₀W₀'s levels is off by 9.7%.", "The rates, and the cross sections away from the peak, aren't checked.", "On 23 measured first photoelectron bands of transition metals' compounds (mostly closed shells), G₀W₀ is off by a mean of 0.25 eV (2.6%) and at most 0.7 eV, which passes the limit of 5% that was set beforehand. Their deeper levels aren't checked.", "On 16 measured polarisabilities (of hydrides, halides, three metallocenes and OsO4), ωB97M-V is off by a mean of 0.31 Å³ (3.6%), which passes the limit of 6% that was set beforehand, as do its trends. It had no case like this one, so this counts as unchecked."], "doubts": ["Some of these results are doubtful; see the notes after them."], "vertical_ionisation_energy_eV": {"ωB97M-V": 7.39, "PBE0-D3(BJ)": 7.39, "r²SCAN-D4": 7.64, "B2GP-PLYP-D3(BJ)": 6.78}, "Hartree–Fock_orbitals_[binding_eV,kinetic_eV,electrons]": [[7.2, 95.2, 1, "moved to the ionisation energy"], [9.5, 141.8, 1, "moved to the ionisation energy"], [9.9, 152.8, 1], [10.7, 171.9, 1], [11.2, 149.2, 1], [12.1, 192.4, 2], [12.4, 200.6, 1], [13.7, 58.8, 1], [13.8, 199.3, 1], [14.1, 75.2, 1], [15.4, 64.2, 2], [18.4, 90.4, 5], [18.7, 88.6, 7], [19.9, 81.8, 8], [21.2, 68.3, 4], [21.7, 75.2, 8], [25.3, 63.1, 4], [44.7, 104.7, 8], [46.2, 92.7, 4], [76.1, 113.6, 2], [78.4, 113.8, 2], [80.2, 114.5, 2], [121.3, 60.1, 2], [716.9, 1013.4, 12]], "BEB_cross_section_Å²": {"8 eV": 0.0599, "10 eV": 0.272, "12 eV": 0.539, "15 eV": 1.09, "20 eV": 2.28, "30 eV": 5.96, "50 eV": 10.4, "70 eV": 12.3, "100 eV": 13.4, "200 eV": 12.6, "500 eV": 8.53, "1000 eV": 5.51}, "its_peak": {"eV": 118, "Å²": 13.5}, "BEB_rate_coefficient_for_Maxwellian_electrons_m³_per_s": {"kT = 2 eV": {"value": 3.2e-16, "with_the_methods'_highest_and_lowest_ionisation_energies": [2.8e-16, 4e-16]}, "kT = 3 eV": {"value": 1.9e-15, "with_the_methods'_highest_and_lowest_ionisation_energies": [1.7e-15, 2.1e-15]}, "kT = 5 eV": {"value": 1.1e-14, "with_the_methods'_highest_and_lowest_ionisation_energies": [1e-14, 1.1e-14]}, "kT = 10 eV": {"value": 6.2e-14, "with_the_methods'_highest_and_lowest_ionisation_energies": [6.1e-14, 6.3e-14]}}, "on_G₀W₀'s_levels": {"G₀W₀_levels_[binding_eV,kinetic_eV,electrons,make-up]": [[7.1, 136.5, 1, "68% Co 3d"], [7.6, 151.5, 1, "77% Co 3d"], [8.0, 166.0, 1, "87% Co 3d"], [8.0, 194.7, 1, "96% Co 3d"], [8.1, 148.7, 1, "69% Co 3d, 20% Co 4s"], [8.4, 161.1, 1, "77% Co 3d"], [8.7, 201.5, 1, "98% Co 3d"], [8.8, 178.6, 1, "90% Co 3d"], [9.5, 208.7, 1, "99% Co 3d"], [12.5, 64.7, 2, "35% F 2p, 28% P 3s"], [13.8, 65.5, 1, "43% F 2p"], [13.9, 73.4, 1, "42% F 2p"], [15.8, 93.0, 4, "100% F 2p"], [16.3, 89.3, 8, "97% F 2p"], [17.4, 81.9, 8, "98% F 2p"], [18.6, 63.0, 4, "74% F 2p"], [19.4, 76.0, 8, "83% F 2p"], [22.5, 63.1, 4, "57% F 2p, 25% P 3s"], [38.2, 105.4, 8, "88% F 2s"], [39.7, 90.2, 4, "75% F 2s"], [66.5, 113.4, 3, "100% Co 3p", "DFT's"], [68.2, 114.1, 3, "100% Co 3p", "DFT's"], [105.3, 59.9, 2, "98% Co 3s", "DFT's"], [675.0, 1012.8, 12, "100% F 1s", "DFT's"]], "BEB_cross_section_Å²": {"8 eV": 0.0569, "10 eV": 0.524, "12 eV": 1.06, "15 eV": 1.91, "20 eV": 4.03, "30 eV": 8.72, "50 eV": 13.7, "70 eV": 15.9, "100 eV": 16.8, "200 eV": 15.5, "500 eV": 10.4, "1000 eV": 6.66}, "its_peak": {"eV": 110, "Å²": 16.9}, "BEB_rate_coefficient_for_Maxwellian_electrons_m³_per_s": {"kT = 2 eV": 5.8e-16, "kT = 3 eV": 3.3e-15, "kT = 5 eV": 1.8e-14, "kT = 10 eV": 9.1e-14}, "agreement": "Its first level, at 7.15 eV, is 3% below ωB97M-V's vertical ionisation energy. Its peak is 25% above that on Hartree–Fock's levels, and its rate at kT = 3 eV is 76% above theirs."}, "in_ωB97M-V": {"dipole_moment_D": 1.41, "mean_polarisability_Å³": 13.1}, "atoms_in_ωB97X-D3(BJ)_Å": "Co 0.000 0.000 0.000; F 2.803 -1.290 0.594; P 1.360 -1.072 1.162; F 1.057 -2.566 1.534; F 1.781 -0.569 2.589; F -0.779 2.466 -1.856; P -0.452 0.931 -1.810; F -1.651 0.422 -2.686; F 0.638 0.923 -2.934", "notes_on_the_results": {"doubts": ["The double hybrid lies 0.60 eV outside the other functionals' range for the vertical ionisation energy. Either side may be wrong, as where one determinant describes a species badly.", "In the reference determinant of B2GP-PLYP-D3(BJ), Co(PF3)2 is a mixture of spins (⟨S²⟩ is 1.59, against 0.75 for a pure doublet), which makes B2GP-PLYP-D3(BJ) less sure.", "In B2GP-PLYP-D3(BJ), Co(PF3)2 slid away from the electronic state that it started in."]}, "run_times": ["ωB97X-D3(BJ) relaxations of a neutral species, with its vibrations, and its single points in four functionals and with spin–orbit coupling, and its ions at that structure, its Hartree–Fock orbitals and its dipole in small fields, in PySCF (9 atoms): 3,735 s on 8 vCPUs (Intel Xeon).", "ωB97X-D3(BJ) single points of a neutral and its cation, with the neutral's Hartree–Fock orbitals and G0W0 levels, in PySCF (9 atoms): 933 s on 8 vCPUs (AMD EPYC)."]}